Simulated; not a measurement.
{"formula": "Yb2Ti2O7", "space_group": "Fd-3m", "property": "the elastic constants, and the bulk, shear and Young's moduli", "method": {"name": "small strains, starting from the crystal as relaxed in vdW-DF3-opt2", "program": "VASP 6.6.1", "run_in": "vdW-DF3-opt2", "as_run": ["VASP strained the relaxed crystal, in vdW-DF3-opt2."], "in_general": "The cell is strained slightly along each independent direction, its atoms are relaxed, and the elastic constants are read from the stresses, in the ground state's own method and magnetic order. The moduli are Hill's means for a dense polycrystal at 0 K. They say how a perfect crystal gives at first, and nothing of when it yields or breaks. Our DFT code, VASP or ABINIT gives the forces and stresses, and our own scripts fit the constants to them. Outside our DFT code they also relax the atoms, and they correct VASP's stress for its cutoff.", "caveats": ["The ground state's runs didn't search the filling of the open d or f shell, so a state of lower energy, perhaps with a gap, may have been missed."]}, "notes": ["VASP strained the relaxed crystal, in vdW-DF3-opt2."], "structure": {"origin_choice": 2, "cell": {"a": 10.047}, "sites": [["Yb", "16c", 0, 0, 0], ["Ti", "16d", 0.5, 0.5, 0.5], ["O", "8a", 0.125, 0.125, 0.125], ["O", "48f", 0.4195, 0.125, 0.125]], "relaxed_in": "vdW-DF3-opt2", "starting_structure": "a measured one from the Crystallography Open Database"}, "values": {"bulk_modulus_in_GPa": 184, "shear_modulus_in_GPa": 97, "Young's_modulus_in_GPa": 248}, "notes_on_the_results": {"notes": ["Elastic constants in GPa (atoms relaxed under strains of about 2%): C₁₁ = 325, C₁₂ = 114, C₄₄ = 92.4.", "A polycrystal, by Hill's mean: bulk modulus 184 GPa, shear modulus 97.4 GPa, Young's modulus 248 GPa, Poisson's ratio 0.28."]}, "run_times": {"this_calculation": ["The learned potential PET-OMat, finite-difference Hessian to precondition DFT's relaxation, 3 runs (22 atoms): 10 to 12 s each on 4 vCPUs (Intel Xeon), summing to 32 s.", "VASP, vdW-DF3-opt2 relaxation in a fixed cell for the elastic constants, 3 runs (22 atoms, 8×8×8 k-mesh, spin-polarised): from 24 min (2 steps) to 4.5 h (4 steps) on 32 vCPUs, summing to 8.0 h.", "VASP, vdW-DF3-opt2 relaxation in a fixed cell for the elastic constants, with its SCF unconverged (22 atoms, 8×8×8 k-mesh, spin-polarised): 5.0 h on 32 vCPUs (Intel Xeon).", "VASP, check of an input that wasn't run for the elastic constants, unfinished: 2 s on 32 vCPUs (Intel Xeon).", "Together these used 416 vCPU-hours."]}}